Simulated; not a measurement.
{"formula": "C3H9Cl2PPt", "space_group": "P2_1/c", "property": "Bader charges", "method": {"name": "r²SCAN+rVV10, with Bader's analysis of the density", "program": "our DFT code", "known_error": "In our tests on over 100 crystals, our DFT code's and VASP's mean charges of an element differed by 0.01 e in the median, and by about 0.3 e at most, in perchlorates, where our DFT code's match a calculation with all the electrons."}, "notes": ["Sites are numbered by element in the order of the structure's list, and are given only where an element's atoms differ by 0.05 e or more.", "A Bader charge is not an oxidation state: in a salt it's usually smaller, and in an alloy it also counts how the atoms share the space.", "Our own script averages the atoms' charges, and gives any maximum of the density on a bond between two like atoms of a non-metal or metalloid to those atoms.", "The values leave out spin–orbit coupling.", "The remaining notes are on the crystal's structure and ground state.", "In a crystal of molecules, the gap in r²SCAN+rVV10 was typically 35 to 45% narrower than by G₀W₀ in our tests.", "With spin–orbit coupling a gap in r²SCAN+rVV10 is usually too narrow, so it needn't be nearer the real one than the gap without."], "structure": {"cell": {"a": 6.47, "b": 10.502, "c": 11.629, "beta": 107.17}, "sites": [["Pt", "4e", 0.0023, 0.1077, 0.3827], ["C", "4e", 0.0879, 0.6189, 0.4142], ["C", "4e", 0.2619, 0.6718, 0.8139], ["C", "4e", 0.4685, 0.5836, 0.3408], ["P", "4e", 0.2072, 0.6602, 0.2971], ["H", "4e", 0.0667, 0.1677, 0.1014], ["H", "4e", 0.0638, 0.516, 0.4136], ["H", "4e", 0.1096, 0.6194, 0.7918], ["H", "4e", 0.1961, 0.6486, 0.5015], ["H", "4e", 0.3556, 0.6511, 0.9067], ["H", "4e", 0.3548, 0.6426, 0.754], ["H", "4e", 0.4459, 0.0189, 0.8465], ["H", "4e", 0.4389, 0.121, 0.0712], ["H", "4e", 0.4464, 0.1039, 0.2253], ["Cl", "4e", 0.2338, 0.0423, 0.5815], ["Cl", "4e", 0.2587, 0.2513, 0.3646]], "relaxed_in": "r²SCAN+rVV10", "starting_structure": "a measured one from the Crystallography Open Database"}, "values": {"mean_charges_e": {"Pt": 0.29, "C": -0.73, "P": 2.2, "H": 0.07, "Cl": -0.48}, "charges_of_unlike_sites_e": {"Cl1": -0.43, "Cl2": -0.52}, "mean_basin_volumes_Å3": {"Pt": 24.1, "C": 12.6, "P": 8.4, "H": 6.5, "Cl": 29.7}}, "ground_state": {"method": "r²SCAN+rVV10", "program": "our DFT code", "energy_above_hull_meV_per_atom": 0, "magnetic_order": "none"}, "notes_on_the_results": {"notes": ["The remaining notes are on the crystal's structure and ground state.", "Its volume ends 5% smaller than in the measured structure from which it began. The calculation leaves out thermal and zero-point expansion."]}, "run_times": {"this_property": ["Our DFT code, r²SCAN+rVV10 single point with Bader charges (64 atoms, 48 k-points): 42 s on 16 vCPUs (Intel Xeon)."]}}